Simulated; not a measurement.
{"formula": "Cu2ZnSnSeS3", "space_group": "P1", "property": "point defect", "of": {"defect": "Al on Zn's site"}, "method": {"name": "HSE06 supercell at one k-point, with the atoms held where r²SCAN left them after a search in PBEsol, and corrected for its size", "program": "VASP 6.6.1, with our DFT code for the band gap and the permittivities, and pydefect 0.10.1 for the correction"}, "notes": ["Only the nearest neighbours are listed, so longer bonds may be left out.", "A shallow level's depth isn't the hybrid's own, since the model takes its mass and permittivity from the study in r²SCAN.", "The remaining notes are on the crystal's structure and ground state.", "r²SCAN puts Cu's and Ag's filled d levels too high, so such a compound's gap is typically 0.6 to 1.1 eV too narrow, and can close."], "caution": "Some of these results are doubtful; see the notes after them.", "values": {"host_band_gap_eV": 1.16, "stable_charges": [1, 0], "transition_levels": [{"charges": "+1/0", "above_valence_band_eV": 1.14, "below_conduction_band_eV": 0.01, "kind": "shallow donor"}]}, "structure": {"cell": {"a": 5.484, "b": 5.479, "c": 6.722, "alpha": 114.16, "beta": 114.22, "gamma": 89.84}, "sites": [["Cu", "1a", 0, 0, 0], ["Cu", "1a", 0.2061, 0.736, 0.4715], ["Zn", "1a", 0.4732, 0.5179, 0.9916], ["Sn", "1a", 0.7311, 0.2601, 0.4845], ["Se", "1a", 0.5979, 0.1151, 0.7468], ["S", "1a", 0.1143, 0.6496, 0.7428], ["S", "1a", 0.3364, 0.3847, 0.2277], ["S", "1a", 0.8604, 0.8702, 0.2272]], "relaxed_in": "r²SCAN", "starting_structure": "a calculated one from the Materials Project"}, "ground_state": {"method": "r²SCAN", "program": "our DFT code", "energy_above_hull_meV_per_atom": 13, "magnetic_order": "none"}, "notes_on_the_results": {"notes": ["Charges from +1 to −1 were calculated, in a supercell of 48 atoms whose images lie 10.3 Å apart. There, at one mean-value k-point, away from Γ, VASP relaxed eleven defect structures with PBEsol, and then, with r²SCAN, the best at each charge that the defect held. A relaxation stops, often at its first step in the second functional, once it is predicted to gain under 4 meV more in the first or 8 meV in the second, and that gain is counted. One that runs out of steps may have up to 50 meV left. The size correction (after Kumagai and Oba) uses a static permittivity of 11.3 to 12.0 by axis, from our DFT code's perturbation theory with r²SCAN. That functional gives this crystal a direct gap of only 0.37 eV, so the permittivity is a rough one, from a coarse k-mesh that avoids the points of high symmetry.", "VASP then ran HSE06 on two of the defect's structures and on the perfect cell, with the atoms held. Those are the states that were stable in r²SCAN or might become so, and the hybrid hasn't tested any other charge. The valence-band top is the perfect cell's highest level, moved by r²SCAN's step from its k-point to the true top, and the gap of 1.2 eV is HSE06's by our DFT code. These values leave out spin–orbit coupling, which hardly changes the ground state's gap.", "As the Fermi level rises through the gap, the defect's charge goes from +1 to 0. (+1/0) is shallow: no deeper state of its electron was found, and a hydrogen-like model with a calculated band mass of 0.13 free-electron masses binds it by roughly 0.014 eV. No negative state was found to be stable in the gap.", "Counting from the valence-band top, the study from r²SCAN's energies, in the same gap, has (+1/0) shallow, about 0.014 eV from the conduction-band bottom by a hydrogen-like model.", "At a charge of +1, it has 3 S at 2.28 Å and 1 Se at 2.39 Å, where Zn had 3 S at 2.35 Å and 1 Se at 2.45 Å."], "on_the_method": {"known_error": "Twenty donors' levels were 0.13 eV from measured ones on average, but the eight deeper than 0.1 eV were 0.3 off and the worst 1.2."}}, "run_times": {"this_property": ["Our DFT code, r²SCAN single point (8 atoms, 72 k-points): 13 s on 4 vCPUs (AMD EPYC).", "Our DFT code, HSE06 single point with band energies (8 atoms, 100 k-points, bands at 2 k-points): 2.4 min on 16 vCPUs (AMD EPYC).", "Our DFT code, r²SCAN single point with band energies (8 atoms, 160 k-points, bands at 4 k-points): 27 s on 4 vCPUs (AMD EPYC).", "Our DFT code, r²SCAN DFPT permittivity and Born charges with their ground state (8 atoms, 4×4×4 k-mesh): 95 s on 16 vCPUs (AMD EPYC).", "Our DFT code, r²SCAN DFPT Γ-point phonons with their ground state (8 atoms, 4×4×4 k-mesh): 40 s on 16 vCPUs (AMD EPYC).", "pydefect, finite-size charge corrections, 11 runs: 2 to 3 s each on 4 vCPUs, summing to 29 s.", "Its runs, timed or not, include those on the perfect crystal, and the semilocal search for the defect's structures."]}}